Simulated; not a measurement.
{"formula": "Sc2MnZn16", "space_group": "R3m", "property": "electric field gradients and quadrupole couplings", "method": {"name": "r²SCAN", "program": "dft", "known_error": "In our tests on 74 crystals, none a known magnet or with a U, 83 quadrupole couplings lay typically 10% from the measured ones, but small ones can be far off, and in four salts with nearly degenerate d orbitals Fe's Mössbauer splittings were mostly 1.6 to 3 times too large."}, "notes": ["The gradients are for atoms at rest. Vzz is the tensor's principal value of largest size. A coupling is the size of eQVzz/h, for the isotope's tabulated quadrupole moment Q (Stone, IAEA, INDC(NDS)-0833, 2021). A site's number counts its element's sites in the structure's order.", "The gradients are those of the magnetic state, whose order, uneven filling of the orbitals or slight distortion can give a site a gradient or an asymmetry that the structure's symmetry forbids. Where it makes a site's atoms differ, the largest is given. An NQR line leaves out the hyperfine field of that order, which would split it.", "The remaining notes are on the crystal's structure and ground state.", "r²SCAN can give a metal moments that are too large, or that the real one lacks, and can choose the wrong order."], "caution": "Some of these results are doubtful; see the notes after them.", "values": {"sites": {"Sc1": {"Vzz_1e21_V_per_m2": -0.15, "asymmetry": 0.0, "Vzz_axis": "along c (towards a neighbouring Zn)", "isotope": "45Sc", "quadrupole_coupling_size_MHz": 0.824, "highest_NQR_line_MHz": 0.177}, "Sc2": {"Vzz_1e21_V_per_m2": -0.06, "asymmetry": 0.0, "Vzz_axis": "along c (towards a neighbouring Mn)", "isotope": "45Sc", "quadrupole_coupling_size_MHz": 0.314, "highest_NQR_line_MHz": 0.067}, "Mn": {"Vzz_1e21_V_per_m2": -0.87, "asymmetry": 0.0, "isotope": "55Mn", "quadrupole_coupling_size_MHz": 6.93, "highest_NQR_line_MHz": 2.08}, "Zn1": {"Vzz_1e21_V_per_m2": -2.89, "asymmetry": 0.0, "isotope": "67Zn", "quadrupole_coupling_size_MHz": 8.53, "highest_NQR_line_MHz": 2.56}, "Zn2": {"Vzz_1e21_V_per_m2": 2.44, "asymmetry": 0.37, "isotope": "67Zn", "quadrupole_coupling_size_MHz": 7.19, "highest_NQR_line_MHz": 2.1}, "Zn3": {"Vzz_1e21_V_per_m2": -0.78, "asymmetry": 0.84, "isotope": "67Zn", "quadrupole_coupling_size_MHz": 2.29, "highest_NQR_line_MHz": 0.623}, "Zn4": {"Vzz_1e21_V_per_m2": 1.63, "asymmetry": 0.85, "isotope": "67Zn", "quadrupole_coupling_size_MHz": 4.81, "highest_NQR_line_MHz": 1.3}, "Zn5": {"Vzz_1e21_V_per_m2": -2.15, "asymmetry": 0.87, "isotope": "67Zn", "quadrupole_coupling_size_MHz": 6.35, "highest_NQR_line_MHz": 1.71}}}, "structure": {"cell": {"a": 8.745, "c": 12.895}, "sites": [["Sc", "3a", 0, 0, 0], ["Sc", "3a", 0, 0, 0.3295], ["Mn", "3a", 0, 0, 0.5686], ["Zn", "3a", 0, 0, 0.7721], ["Zn", "9b", 0.1648, 0.8352, 0.1456], ["Zn", "9b", 0.1668, 0.8332, 0.496], ["Zn", "9b", 0.1747, 0.8253, 0.8446], ["Zn", "18c", 0.0345, 0.368, 0.3289]], "relaxed_in": "r²SCAN", "starting_structure": "a calculated one from the Alexandria database"}, "ground_state": {"method": "r²SCAN", "program": "dft", "energy_above_hull_meV_per_atom": 14, "magnetic_order": "antiferromagnetic"}, "notes_on_the_results": {"notes": ["At Sc1, a coarser mesh of k-points changes the gradient by 9%.", "At Sc2, a coarser mesh of k-points changes the gradient by 19%.", "At Mn, Zn1, Zn2, Zn3, Zn4 and Zn5, a coarser mesh of k-points may change the gradient by up to a quarter, or by 0.04 × 10²¹ V/m² where it is small.", "Where the asymmetry is near 1, Vzz's sign and axis say little."]}, "run_times": {"this_property": ["r²SCAN single point with electric field gradients, 2 runs (38 atoms, spin-polarised): 4.0 min (100 k-points) and 5.2 min (200 k-points) on 16 vCPUs (Intel Xeon)."]}}